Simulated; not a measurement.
{"formula": "Y2Rh4ZnGe3", "space_group": "P-4m2", "property": "plasma frequency and Fermi velocity", "method": {"name": "r²SCAN", "program": "The DFT code and BoltzTraP2 26.3.1", "known_error": "In our tests on 28 metals, its plasma frequencies missed the measured ones by 13% in the median and were mostly too high, most of all in the magnets Fe and FeSn, at 1.7 and 2.6 times the measured."}, "notes": ["BoltzTraP2 interpolated the bands from 1887 irreducible k-points. The sums over the Fermi surface are at 300 K, without spin–orbit coupling. The plasma frequency is Drude's, unscreened. All electrons are taken to have one mean free path λ, which isn't calculated. Correlations that make electrons heavier are left out."], "structure": {"cell": {"a": 4.141, "c": 10.166}, "sites": [["Y", "2g", 0, 0.5, 0.2519], ["Rh", "1a", 0, 0, 0], ["Rh", "1b", 0.5, 0.5, 0], ["Rh", "2g", 0, 0.5, 0.6338], ["Zn", "1c", 0.5, 0.5, 0.5], ["Ge", "1d", 0, 0, 0.5], ["Ge", "2g", 0, 0.5, 0.8695]], "relaxed_in": "r²SCAN", "starting_structure": "a calculated one from the Alexandria database"}, "values": {"plasma_frequency_eV": 3.95, "rms_fermi_velocity_1e5_m_per_s": 4.05, "resistivity_times_mean_free_path_1e-16_ohm_m2": 14.7, "lowest_plasma_frequency_eV": 3.07, "highest_plasma_frequency_eV": 4.32, "resistivity_times_mean_free_path_along_best_axis_1e-16_ohm_m2": 12.0, "resistivity_times_mean_free_path_along_worst_axis_1e-16_ohm_m2": 26.2}, "ground_state": {"method": "r²SCAN", "program": "dft", "energy_above_hull_meV_per_atom": 35, "magnetic_order": "none"}, "notes_on_the_results": {"notes": ["The plasma frequency is 4.32 eV in the ab plane and 3.07 along c, with a root mean square of 3.95. On their own k-mesh, these sums have 0.64 states per eV and atom at the Fermi level.", "The resistivity times λ is 12.0 × 10⁻¹⁶ Ω m² in the ab plane and 26.2 along c, with a harmonic mean of 14.7."]}, "run_times": {"this_property": ["r²SCAN single point with band energies (10 atoms, 256 k-points, bands at 50 k-points): 24 s on 4 vCPUs (AMD EPYC).", "r²SCAN single point with band energies, 9 runs (10 atoms, 256 k-points): from 14 s (bands at 126 k-points) to 34 s (bands at 943 k-points) on 16 vCPUs (AMD EPYC), summing to 3.6 min.", "BoltzTraP2, band interpolation and Boltzmann transport, 5 runs (10 atoms, 7 bands): from 4 s (50 irreducible k-points) to 23 s (1,887 irreducible k-points) on 4 vCPUs (Intel Xeon), summing to 45 s.", "Together these used 63 vCPU-minutes."]}}